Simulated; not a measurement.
{"film": "amorphous In–Ga–Zn oxide (In:Ga:Zn = 1:3:2)", "defect": "one added H", "method": "Plane-wave PAW DFT in VASP 6.6.1, with the potentials In_d, Ga_d_GW, Zn, O and H, at 450 eV, in a periodic amorphous cell of about 72 metal atoms, made self-consistent at the one k-point (¼, ¼, ¼). Each run begins with a rough one in PBEsol, which in a charged cell gives a BRMIX warning, as it starts from neutral atoms. Every run is a single point at a structure that r²SCAN relaxed in our DFT code, in a cell that a learned potential had quenched. A defect's structure is a minimum from a search about one site. It needn't be the lowest there, nor its charge the stable one. The cell has one defect for about 100 O, and a uniform background cancels any charge. Its O are matched to the perfect film's by the least movement, which also names any vacant site, and a distance from the defect is from the nearest of that site and its H. r²SCAN and LAK are meta-GGAs, and HSE06 is a screened hybrid. A shift is a core electron's binding energy, as XPS sees it, less its element's mean in the perfect cell. An initial-state shift has no hole, and is that of the depth of r²SCAN's 1s level, for the metals too. A shift with the hole comes from the cost in total energy of taking an electron from one atom's O 1s, In 3d, Ga 2p or Zn 2p shell and out of the cell, while the valence electrons relax, without spin, and the atoms and the other core electrons are held. That cost less the 1s level's depth is set against its mean over eight O, or two atoms of that metal, drawn at random from the perfect cell, and the difference is added to the initial-state shift. A defect's cell is aligned with the perfect one on the levels of the half of the atoms that lie furthest from the defect. The atoms described are any hydroxyl's O, the nearest metal to any H on metal and, where electrons are trapped, the nearby metal or pair of metals whose spheres gain most s electrons in r²SCAN. Beside an H, those must also match the metals that hold the electrons in our DFT code. If that leaves no O or no metal, the most changed one is added, which is that within 4 Å whose 1s level the defect moves most, up or down. In, Ga and Zn count as bonded to O within 2.65, 2.35 and 2.5 Å, and to H within 2.45, 2.2 and 2.25, and H to O within 1.3.", "film's_making": "The film is modelled by 8 cubic, periodic and stoichiometric cells of 168 atoms, with no surface and no hydrogen of their own. A learned potential cooled each from a melt, at 10 K/ps from 1,900 to 700 K, at no pressure. r²SCAN relaxed the cells to zero pressure, though a cube keeps a shear stress of about 1 GPa, and aged them: it put a vacancy (neutral, and +2) or a proton at each O, or a hydride beside each metal atom, relaxed, undid that and relaxed again, and kept any form that was over 0.04 eV lower with no O–O or metal–metal bond. A wider search can still find lower ones. A sputtered or ALD film isn't made so, and its structure may differ.", "known_errors": "An initial-state shift can have the wrong sign beside a defect: in our first 450 or so defects, r²SCAN's hole added 0.4 to 1.0 eV at a hydroxyl, and took 0.3 to 1.0 eV from a metal with trapped electrons, 0.2 ± 0.1 from a hydride's metal and 0.1 ± 0.2 from an O beside a vacancy. Beside a charged defect that was alone, with no free carriers, the shifts would be roughly 0.2 eV higher for each positive charge and lower for each negative one, which can be 100% of them, and that isn't added. The few drawn atoms leave the zero of the shifts with a hole unsure by about 0.04 eV, or 8% of a shift of 0.5 eV. In five defects' cells, a cutoff of 600 eV or four k-points moved r²SCAN's shifts by at most 0.01 eV, or 2% of their mean size. Between gases, such shifts were within about 5% of those of PySCF with all electrons, though each metal had only two or three gases. No larger cell was tried, and no second code has repeated a film.", "lab_check": "Against hydroxyls' measured O 1s shifts in eight crystalline hydroxides and oxyhydroxides, r²SCAN's were 14% (0.16 eV) off on average, mostly too small, which passes our bar of 25%. LAK's and HSE06's were 12% off. In amorphous InGaZnO₄, ZnGa₂O₄ and ZnAl₂O₄, seven separations of O 1s from a metal's line, less the same in that metal's own oxide, were 92% (0.23 eV) off in r²SCAN, which misses that bar, though the sources themselves scatter by 0.1 to 0.3 eV. The shifts of metal–metal bonds in GaSe and InSe had the right sign and were 33% too small, but are too few for a test. No shift at a vacancy or a hydride was checked.", "series": "XPS shifts: added H atoms in amorphous In–Ga–Zn oxide (In:Ga:Zn = 1:3:2)", "cell": {"name": "cell 5, site 78", "atoms_with_no_defect": "In12 Ga36 Zn24 O96", "side_Å": 12.89, "film's_density_g/cm³": 5.48}, "charge": "+1", "hydrogen_is": "a hydroxyl", "atoms_within_4_Å_of_the_defect_or_described_below,_by_their_numbers_in_this_cell,_xyz_in_Å": "H 168: 0.00 0.00 0.00; O 136: 0.13 0.96 -0.11; O 145: -0.49 -2.27 0.39; Ga 31: 1.74 1.44 -1.10; Ga 23: -0.66 2.04 1.36; O 108: 2.83 0.28 0.31; O 97: 0.70 1.12 2.62; O 143: 1.94 -2.35 -0.98; O 128: -2.05 -1.08 -2.23; Ga 35: 1.16 -3.04 0.72; O 107: -3.39 -0.15 0.35; Zn 61: -1.26 -2.27 2.21; O 104: -1.69 3.01 0.13; Ga 45: 3.19 -1.01 -0.92; In 2: 2.54 -0.16 2.43; O 106: 0.87 2.57 -2.33; In 3: -1.64 -2.95 -1.25; O 158: -1.87 1.39 2.78; O 156: 2.34 -2.15 1.82; O 91: 2.85 0.33 -2.29; In 6: -3.25 0.52 -1.70; O 76: -1.75 2.09 -2.56; Ga 28: -0.59 0.43 3.84; Ga 38: -0.76 3.52 -1.51; O 80: 2.74 2.80 -0.35", "atoms": [{"line": "O 1s of atom 136", "is": "a hydroxyl's O", "neighbours_(and_how_many_O_each_metal_has)": "Ga at 1.95 Å (5 O), Ga at 1.99 Å (5 O); H at 0.974 Å", "from_the_defect_Å": 0.97, "in_the_perfect_film": "Ga at 1.86 Å (5 O), Ga at 1.86 Å (5 O), Ga at 2.05 Å (6 O)", "moved_from_there_Å": 0.87, "initial-state_shift_in_r²SCAN_eV": 1.3, "of_which_the_change_from_the_perfect_film_eV": 1.62, "shift_with_the_hole_eV": {"r²SCAN": 2.11, "LAK": 2.25, "HSE06": 2.18}}, {"line": "Ga 2p of atom 23", "is": "the most changed metal within 4 Å", "neighbours": "O at 1.88, 1.90, 1.98, 1.99 and 2.08 Å; nearest metal Ga at 2.95 Å", "from_the_defect_Å": 2.54, "in_the_perfect_film": "O at 1.86, 1.89, 1.90, 2.00 and 2.08 Å; nearest metal Ga at 2.90 Å", "moved_from_there_Å": 0.26, "initial-state_shift_in_r²SCAN_eV": 0.76, "of_which_the_change_from_the_perfect_film_eV": 0.57, "shift_with_the_hole_eV": {"r²SCAN": 0.72, "LAK": 0.81, "HSE06": 0.77}}], "other_atoms_within_4_Å": {"columns": "the atom (and its neighbours), its distance from the defect in Å, its initial-state shift in r²SCAN, and the change in that from the perfect film, in eV", "rows": ["O 145 (InGaZn) 2.35 0.23 0.22", "Ga 31 (5 O) 2.51 0.66 0.49", "O 108 (In2Ga2) 2.86 0.40 -0.07", "O 97 (In2Ga2) 2.93 0.60 0.20", "O 143 (Ga3) 3.20 0.65 -0.10", "O 128 (In2Ga) 3.21 0.09 0.02", "Ga 35 (4 O) 3.33 0.34 0.07", "O 107 (InGaZn) 3.41 0.31 0.06", "Zn 61 (4 O) 3.41 0.02 0.25", "O 104 (Ga2Zn) 3.46 0.14 0.38", "Ga 45 (4 O) 3.47 0.42 0.00", "In 2 (6 O) 3.52 0.08 -0.06", "O 106 (InGa2Zn) 3.58 0.18 0.46", "In 3 (5 O) 3.60 0.55 0.11", "O 158 (Ga2Zn2) 3.63 1.01 0.07", "O 156 (InGa2) 3.66 0.13 0.06", "O 91 (Ga3Zn) 3.67 0.89 0.15", "In 6 (5 O) 3.70 0.26 0.03", "O 76 (InGaZn2) 3.74 -0.22 0.02", "Ga 28 (4 O) 3.90 0.42 -0.16", "Ga 38 (5 O, was 6 O) 3.91 0.29 0.25", "O 80 (InGa2) 3.94 0.21 0.27"]}, "initial-state_shifts_in_r²SCAN_of_the_cell's_95_O_other_than_a_hydroxyl's": {"mean_change_from_the_perfect_film_of_the_13_within_4_Å_eV": 0.13, "greatest_eV": {"here": 1.01, "at_the_same_sites_in_the_perfect_film": 1.03}, "number_over_+0.8_eV": {"here": 3, "at_the_same_sites_in_the_perfect_film": 2}}, "rough_addition_to_the_shifts_beside_the_defect_if_it_were_alone,_with_no_background_or_free_carriers,_as_a_point_charge_in_the_film's_calculated_static_permittivity_eV": 0.23, "mean_seconds_for_one_hole_on_16_vCPUs,_with_the_last_two_starting_from_r²SCAN's_orbitals": {"the start in PBEsol": 310, "r²SCAN": 634, "LAK": 606, "HSE06": 3586}, "run_times": ["r²SCAN ground state, with core levels and field gradients, in VASP, 2 runs (168 to 169 atoms): 504 to 707 s each on 16 vCPUs (AMD EPYC, Intel Xeon).", "single points with a core hole in r²SCAN, then LAK, then HSE06, in VASP, 2 runs (169 atoms): 4,122 to 6,152 s each on 16 vCPUs (Intel Xeon).", "LAK ground state, with core levels and field gradients, in VASP (169 atoms): 773 s on 16 vCPUs (AMD EPYC).", "HSE06 ground state, with core levels and field gradients, in VASP (169 atoms): 3,138 s on 16 vCPUs (AMD EPYC)."]}